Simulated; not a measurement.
{"formula": "Sr2Ca2In2N", "space_group": "I4_1/amd", "property": "orbital make-up of the electronic states", "method": {"name": "r²SCAN, with Löwdin's projections of the states", "program": "our DFT code", "known_error": "In our tests on 61 crystals, our DFT code and VASP agreed within 0.05 eV on a centre and 1 point on a share nine times in ten, but another choice of orbitals often changes a share by 10 to 60% of itself, and typically moves a centre by 0.1 eV, or by 0.3 for an early metal's d and 0.7 for a metal's p."}, "notes": ["Our DFT code projects the states on free atoms' orbitals, made orthogonal by Löwdin's method, and our own script averages over energy, so counts and shares are approximate.", "A shell's centre is the mean energy of the middle 80% of its filled states, over all its element's atoms, and its marks are the means around their 10% and 90% points. Its count includes its share of the bonds, so a formally empty shell has one too.", "What a shell has below the lowest energy that is counted, as in the 2s bands of N, O and F, is left out, so its count can be short.", "Energies are from the Fermi level, and states are counted down to −12 eV, or −17 for In 5s. A shell may have gaps between its marks, so its centre is a mean and needn't be a level. Weight in a distant band can pull a mark far out, and the centre too.", "Densities of states are of both spins, and are converged to about 5%, except beside narrow peaks and in dips. Those at the Fermi level are averaged over about 0.1 eV, so beside a steep edge they take in its tail.", "The rest of the states lies in shells that aren't named, such as most elements' outer s, or in no orbital, as between the atoms. Most metals' empty p shells aren't projected on, so their neighbours' counts and shares take in part of that weight.", "The empty d shells of Sr and Ca are projected on for the shares, and not for the counts.", "The d shells of Sr and Ca are wide enough to take in part of the neighbours' states, so their weight at the Fermi level can be too high.", "These states are calculated without spin–orbit coupling, which would split In 5p."], "values": {"filled_shells": {"In 5s": {"electrons_per_atom": 1.5, "centre_eV": -5.13, "lower_mark_eV": -6.4, "upper_mark_eV": -3.1}, "In 5p": {"electrons_per_atom": 3.0, "centre_eV": -1.12, "lower_mark_eV": -3.5, "upper_mark_eV": -0.3}, "N 2p": {"electrons_per_atom": 4.9, "centre_eV": -2.12, "lower_mark_eV": -2.8, "upper_mark_eV": -1.3}}, "states_at_the_fermi_level_per_eV_per_atom": 0.42, "mean_states_per_eV_per_atom_in_ranges_from_the_fermi_level": {"−1.5 to 0 eV": 0.6, "−0.3 to 0 eV": 0.4, "0 to 0.3 eV": 0.29, "0 to 1.5 eV": 0.39}, "shares_at_the_fermi_level_percent": {"In 5p": 52, "Sr 4d": 31, "Ca 3d": 11, "N 2p": 1, "the rest": 4}, "states_at_the_fermi_level_per_eV_per_atom_of_its_element": {"Sr 4d": 0.46, "Ca 3d": 0.16, "In 5s": 0.005, "In 5p": 0.77, "N 2p": 0.041}}, "structure": {"origin_choice": 2, "cell": {"a": 4.977, "c": 31.028}, "sites": [["Sr", "8e", 0, 0.25, 0.7938], ["Ca", "8e", 0, 0.25, 0.1227], ["In", "8e", 0, 0.25, 0.2851], ["N", "4a", 0, 0.75, 0.125]], "relaxed_in": "r²SCAN", "starting_structure": "a calculated one from the Open Quantum Materials Database"}, "ground_state": {"method": "r²SCAN", "program": "our DFT code", "energy_above_hull_meV_per_atom": 25, "magnetic_order": "none"}, "notes_on_the_results": {"notes": ["Within 1.5 eV of the Fermi level the density of states, per eV and atom and averaged over about 0.1 eV, is highest (0.86) at −0.70 eV. It stays above half of that from −1.48 to −0.33 eV. Within 1.5 eV of the Fermi level it is lowest (0.15) at +0.40 eV."]}, "run_times": {"this_property": ["Our DFT code, r²SCAN single point with density of states, 2 runs (14 atoms, 7×7×7 k-mesh, 14×14×14 k-mesh for the density of states): 77 to 78 s each on 16 vCPUs (Intel Xeon).", "Of these, the runs added for the analysis of the shells (methods run: r²SCAN) used 21 vCPU-minutes.", "Of these, the runs added for the analysis of the Fermi level (methods run: r²SCAN) used 21 vCPU-minutes.", "A calculation may also rest on runs that weren't added for it."]}}